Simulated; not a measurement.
{"stack_from_the_bottom_up": "Si-terminated CoSi2(111) | C54 TiSi2(001)", "subject": "The electrical resistance and the adhesion of a clean, sharp join of two conductors, as at the floor of a via in a chip's wiring.", "series": ["Sharp joins with Si-terminated CoSi2(111) (what changes is the other conductor, and with it the match of the lattices)", "Sharp joins with C54 TiSi2(001) (what changes is the other conductor, and with it the match of the lattices)"], "method": {"structure": "Plane-wave PAW r²SCAN in our DFT code, at 0 K, with a smooth cutoff centred on 510 eV and no spin–orbit coupling. The slab has 141 atoms and 82 Å², with vacuum beyond it and a dipole correction. Its crystals share one plane lattice, at which each bulk was relaxed along the normal. Each lead's outer planes keep that bulk's spacing, and the upper ones move as one block. The rest was relaxed with 12 k-points in the plane and 0.2 eV of Gaussian smearing, without spin.", "search": "The learned potentials PET-MAD-XS and PET-MAD proposed forms, in 540 relaxations and short anneals. Those varied each crystal's translation and twin, and the number of each lead's atoms at its face (by whole formula units), which come from or go to its bulk. 2 of 2 independent searches ended within 0.01 J/m² of PET-MAD's lowest. r²SCAN relaxed 8 forms, and the lowest that kept both leads' crystals whole is given. The faces, their terminations and orientation, and the repeat were chosen, and not searched. The interfaces were kept sharp, so mixing and reaction weren't tried.", "resistance": "Landauer transmission at zero bias between two semi-infinite perfect crystals, from plane-wave PAW DFT in our DFT code, in r²SCAN, PBEsol and LAK (the meta-GGA of Lebeda, Aschebrock and Kümmel), all on one structure. The junction's potential comes from a slab of 269 atoms, with about 15 Å or more of each crystal, k-points that span 38 Å or more, a Gaussian smearing of 0.1 eV and no search for lower electronic states. Each crystal's potential comes from a bulk run of its own. The plane waves fade out smoothly around 510 eV in r²SCAN, 390 eV in PBEsol and 570 eV in LAK. The conductance per area, G, is averaged over the electrons' energies at 300 K, with the atoms at rest, and is summed over 74 inequivalent k-points in r²SCAN, on a fixed mesh of 12×12. With G₁ and G₂ the perfect crystals' ballistic conductances, the specific resistance is 1/G − (1/G₁ + 1/G₂)/2, a formula that takes the arriving electrons' directions to be randomised. 1 fΩ m² is 10⁻¹⁵ Ω m².", "adhesion": "The work of adhesion parts two materials. A bare lead is left with a perfect, pure face, for which any atoms come from or go to its bulk. Each half keeps the stack's plane lattice, and was shaken and relaxed by r²SCAN, with no search for reconstructions. The energies are single points with 22 k-points and 0.15 eV of smearing, extrapolated to none, each with a search for lower electronic states, which tries other magnetic orders in r²SCAN only. PBEsol and RPBE use r²SCAN's structures, scaled evenly to their own mean volume of the two leads."}, "checks_and_errors": {"resistance": "This method missed its lab check. On sharp joins of 27 pairs of elemental metals, the main method differed from the resistances measured in cold, mostly sputtered multilayers by a factor of 1.8 on average, with 16 too high, and several off by over threefold. A magnet counted by a quarter of the sum of its two spins' resistances. Without the 4 pairs that mix most in those samples the mean factor was 1.6. Where two pairs' measurements differ by over 75%, it ordered them rightly 83% of the time. Through a layer of h-BN it was many orders of magnitude under the one measurement, whose transferred sheet may not have been in clean contact. We found no usable measurement for a conducting liner, a residue or a compound's join. As a second code, SIESTA with TBtrans repeated 88 of our smaller junctions in PBEsol, on the same structures and by the same formula. Of those, 53 had a liner or residue, and 81 were drawn at random. It gave no result on 2 more. It hadn't finished 2 more. Our DFT code's whole resistance differed from SIESTA's by a median 1.9%, and by at most 17%.", "adhesion": "Works of adhesion missed our lab check, on 12 similar pairs, nearly all with Cu. Clean cells at 0 K differed from the measurements, most of which were made hot, by 99% of their size on average (10 too high).", "our_tests_of_these_stacks": "In 12 stacks, longer leads with refined k-points moved the resistance by under 4%, but by 9% through graphene. In eight, denser k-points moved the work by under 1%. Relaxing 4 Å more of each lead moved the work by up to 3%, and the resistance by up to 4% in six joins and by 5, 9 and 21% through three crystalline films. In 12 joins drawn at random, a search of twice the effort from another seed found a form over 0.01 J/m² lower once, by 0.02 J/m². Another orientation can change both values far more. ", "limits": "A real join is often rough, mixed or contaminated. A small repeat has no widely spaced misfit dislocations, and fixes the crystals' orientation and strain."}, "layers_in_r²SCAN": {"lower CoSi2": {"crystal": "fluorite", "surface_cells": 7, "principal_strains_in_the_plane_percent": [-1.9, -2.2], "strain_along_the_normal_percent": 1.8}, "upper TiSi2": {"crystal": "C54", "axes_of_its_indices_A": [4.8, 8.2, 8.5], "surface_cells": 4, "principal_strains_in_the_plane_percent": [2.3, 2.0], "strain_along_the_normal_percent": -0.5, "least_angle_between_its_closest_rows_and_those_of_the_crystal_below_deg": 10}, "atoms_added_to_the_lower_and_the_upper_lead's_perfect_face": [0, -3]}, "resistance": {"by_method": {"r²SCAN": {"specific_resistance_fOhm_m2": 2.24, "conductance_per_fOhm_m2": 0.2627, "perfect_crystal's_ballistic_conductance_per_fOhm_m2": {"lower CoSi2": 0.841, "upper TiSi2": 0.514}, "percent_of_channels_reflected": {"lower CoSi2": 68.8, "upper TiSi2": 48.9}, "percent_that_must_reflect_for_want_of_a_channel_at_the_same_wavevector_of_this_cell": {"lower CoSi2": 39.0, "upper TiSi2": 0.0}, "change_in_the_resistance_on_every_other_k_point_percent": 0.5}, "PBEsol": {"specific_resistance_fOhm_m2": 2.18, "conductance_per_fOhm_m2": 0.2673, "perfect_crystal's_ballistic_conductance_per_fOhm_m2": {"lower CoSi2": 0.849, "upper TiSi2": 0.516}, "percent_of_channels_reflected": {"lower CoSi2": 68.5, "upper TiSi2": 48.2}, "percent_that_must_reflect_for_want_of_a_channel_at_the_same_wavevector_of_this_cell": {"lower CoSi2": 39.0, "upper TiSi2": 0.0}, "change_in_the_resistance_on_every_other_k_point_percent": 0.4}, "LAK": {"specific_resistance_fOhm_m2": 2.28, "conductance_per_fOhm_m2": 0.2604, "perfect_crystal's_ballistic_conductance_per_fOhm_m2": {"lower CoSi2": 0.836, "upper TiSi2": 0.517}, "percent_of_channels_reflected": {"lower CoSi2": 68.8, "upper TiSi2": 49.7}, "percent_that_must_reflect_for_want_of_a_channel_at_the_same_wavevector_of_this_cell": {"lower CoSi2": 38.0, "upper TiSi2": 0.0}, "change_in_the_resistance_on_every_other_k_point_percent": 0.5}}, "range_across_methods_as_percent_of_their_mean": 4.1, "what_it_adds_to_a_via_of_10_by_10_nm_in_r²SCAN_ohm": 22.4, "specific_resistance_if_the_join_scattered_every_electron_at_random_from_r²SCAN's_leads_fOhm_m2": 1.57}, "adhesion": {"lower CoSi2 | upper TiSi2": {"work_of_adhesion_J_m2": {"r²SCAN": 2.46, "PBEsol": 2.63, "RPBE": 1.97}, "work_functions_of_the_parted_faces_in_r²SCAN_eV": {"lower half": 5.18, "upper half": 3.68}}}, "with_copper_for_comparison": {"Cu(111) | Si-terminated CoSi2(111)": {"specific_resistance_fOhm_m2": {"r²SCAN": 1.72, "PBEsol": 1.65, "LAK": 1.78}, "work_of_adhesion_J_m2": {"r²SCAN": 2.65, "PBEsol": 2.8, "RPBE": 1.95}}, "Cu(111) | C54 TiSi2(001)": {"specific_resistance_fOhm_m2": {"r²SCAN": 1.87, "PBEsol": 1.87, "LAK": 1.88}, "work_of_adhesion_J_m2": {"r²SCAN": 2.52, "PBEsol": 2.77, "RPBE": 1.93}}}, "bonds_and_charges_in_r²SCAN": {"lower CoSi2 | upper TiSi2": {"spacing_of_the_two_first_layers_A": 1.6, "their_ranges_of_heights_A": [0.61, 0.41], "pairs_of_the_two_materials": {"Si-Si": {"shortest_A": 2.39, "within_2.66_A": {"per_nm2": 11.0, "mean_A": 2.48}}, "Si-Ti": {"shortest_A": 2.45, "within_3.07_A": {"per_nm2": 13.4, "mean_A": 2.7}}, "Co-Si": {"shortest_A": 2.26, "within_2.89_A": {"per_nm2": 7.3, "mean_A": 2.36}}, "Co-Ti": {"shortest_A": 2.67, "within_3.3_A": {"per_nm2": 8.5, "mean_A": 2.85}}}, "atoms_at_the_interface": {"lower CoSi2": {"Si": {"atoms": 7, "mean_bader_charge_e": 0.32}}, "upper TiSi2": {"Ti": {"atoms": 3, "mean_bader_charge_e": 1.27}, "Si": {"atoms": 6, "mean_bader_charge_e": -0.3}}}}, "the leads' deeper relaxed planes": {"lower CoSi2": {"Si": {"atoms": 21, "mean_bader_charge_e": 0.6}, "Co": {"atoms": 7, "mean_bader_charge_e": -1.24}}, "upper TiSi2": {"Ti": {"atoms": 8, "mean_bader_charge_e": 1.26}, "Si": {"atoms": 16, "mean_bader_charge_e": -0.61}}}, "net_bader_charge_e_per_nm2": {"lower CoSi2": -2.9, "upper TiSi2": 2.9}}, "structure": {"about": "The relaxed slab. Its first 42 atoms and its next 24 are perfect crystal, which the lower and the upper lead continue.", "cell_A": [[9.7297, 0.0, 0.0], [-4.8862, 8.4384, 0.0], [0.0, 0.0, 35.0]], "atoms_A": [["Si", 4.159, 6.426, 11.258], ["Si", 8.341, 1.604, 11.258], ["Si", -2.093, 5.221, 11.258], ["Si", 2.089, 0.399, 11.258], ["Si", 1.385, 4.015, 11.258], ["Si", 0.681, 7.632, 11.258], ["Si", 4.863, 2.81, 11.258], ["Co", 3.471, 4.416, 10.441], ["Co", 2.767, 8.033, 10.441], ["Co", 6.949, 3.211, 10.441], ["Co", -3.484, 6.827, 10.441], ["Co", 0.698, 2.005, 10.441], ["Co", -0.006, 5.622, 10.441], ["Co", 4.176, 0.8, 10.441], ["Si", 5.558, 4.817, 9.624], ["Si", 0.01, -0.005, 9.624], ["Si", -0.694, 3.611, 9.624], ["Si", -1.398, 7.228, 9.624], ["Si", 2.784, 2.406, 9.624], ["Si", 2.08, 6.022, 9.624], ["Si", 6.262, 1.2, 9.624], ["Si", 2.768, 8.032, 8.134], ["Si", 6.95, 3.21, 8.134], ["Si", -3.484, 6.827, 8.134], ["Si", 0.698, 2.005, 8.134], ["Si", -0.006, 5.621, 8.134], ["Si", 4.176, 0.799, 8.134], ["Si", 3.472, 4.416, 8.134], ["Co", 2.08, 6.022, 7.317], ["Co", 6.262, 1.2, 7.317], ["Co", 5.558, 4.816, 7.317], ["Co", 0.011, -0.006, 7.317], ["Co", -0.694, 3.611, 7.317], ["Co", -1.398, 7.227, 7.317], ["Co", 2.784, 2.405, 7.317], ["Si", 4.166, 6.422, 6.5], ["Si", 8.348, 1.601, 6.5], ["Si", -2.085, 5.217, 6.5], ["Si", 2.097, 0.395, 6.5], ["Si", 1.393, 4.012, 6.5], ["Si", 0.688, 7.628, 6.5], ["Si", 4.87, 2.806, 6.5], ["Ti", 4.43, 5.271, 25.288], ["Ti", 6.873, 1.052, 25.288], ["Ti", -0.435, 5.271, 25.288], ["Ti", 2.008, 1.052, 25.288], ["Si", 4.464, 2.474, 25.288], ["Si", 2.021, 6.694, 25.288], ["Si", -0.401, 2.474, 25.288], ["Si", -2.844, 6.694, 25.288], ["Si", 6.839, 3.849, 25.288], ["Si", 4.396, 8.069, 25.288], ["Si", 1.974, 3.849, 25.288], ["Si", -0.469, 8.069, 25.288], ["Ti", 3.219, 3.162, 27.407], ["Ti", 0.776, 7.381, 27.407], ["Ti", -1.646, 3.162, 27.407], ["Ti", -4.089, 7.381, 27.407], ["Si", 5.628, 1.74, 27.407], ["Si", 3.185, 5.959, 27.407], ["Si", 0.763, 1.74, 27.407], ["Si", -1.68, 5.959, 27.407], ["Si", 5.675, 4.584, 27.407], ["Si", 8.118, 0.365, 27.407], ["Si", 0.81, 4.584, 27.407], ["Si", 3.253, 0.365, 27.407], ["Si", 6.925, 3.265, 17.051], ["Si", -3.516, 6.766, 17.36], ["Si", 0.62, 2.205, 17.575], ["Si", -0.109, 5.458, 17.409], ["Si", 4.23, 0.831, 17.38], ["Si", 3.497, 4.457, 17.348], ["Si", 2.826, 7.949, 17.657], ["Co", 6.329, 1.137, 16.851], ["Co", 5.482, 4.841, 16.564], ["Co", 0.042, 0.035, 16.92], ["Co", -0.712, 3.587, 16.502], ["Co", -1.407, 7.246, 16.761], ["Co", 2.78, 2.405, 16.944], ["Co", 1.998, 6.016, 16.867], ["Si", 8.385, 1.533, 15.846], ["Si", -2.091, 5.271, 15.761], ["Si", 2.077, 0.429, 15.901], ["Si", 1.423, 3.993, 15.865], ["Si", 0.681, 7.609, 15.876], ["Si", 4.829, 2.769, 15.855], ["Si", 4.092, 6.502, 15.902], ["Si", 5.541, 4.834, 14.285], ["Si", 0.017, -0.001, 14.432], ["Si", -0.701, 3.618, 14.259], ["Si", -1.409, 7.248, 14.39], ["Si", 2.773, 2.412, 14.415], ["Si", 2.063, 6.022, 14.423], ["Si", 6.277, 1.184, 14.402], ["Co", 4.861, 2.777, 13.609], ["Co", 4.131, 6.461, 13.611], ["Co", 8.349, 1.57, 13.574], ["Co", -2.096, 5.25, 13.522], ["Co", 2.086, 0.417, 13.63], ["Co", 1.427, 4.018, 13.588], ["Co", 0.681, 7.63, 13.612], ["Si", 6.949, 3.198, 12.748], ["Si", -3.506, 6.858, 12.74], ["Si", 0.707, 2.008, 12.738], ["Si", 0.017, 5.623, 12.74], ["Si", 4.17, 0.786, 12.734], ["Si", 3.496, 4.42, 12.736], ["Si", 2.748, 8.029, 12.723], ["Ti", 0.53, 7.545, 18.828], ["Ti", 2.23, 0.417, 18.796], ["Ti", -1.404, 3.294, 19.061], ["Si", 6.073, 4.707, 18.809], ["Si", 9.299, 0.667, 19.13], ["Si", 6.116, 1.642, 19.047], ["Si", -1.731, 6.211, 18.99], ["Si", 3.581, 2.843, 19.203], ["Si", 2.159, 5.585, 19.113], ["Ti", 3.159, 7.382, 20.951], ["Ti", 5.666, 3.253, 20.952], ["Ti", -1.603, 7.4, 21.159], ["Ti", 0.761, 3.148, 20.947], ["Si", 3.315, 4.683, 21.009], ["Si", 5.666, 0.346, 21.049], ["Si", -1.549, 4.673, 21.102], ["Si", 0.829, 0.064, 21.031], ["Si", 5.551, 6.001, 21.001], ["Si", 8.065, 1.743, 21.041], ["Si", 0.674, 5.959, 21.011], ["Si", 3.028, 1.507, 21.059], ["Ti", 1.991, 5.272, 23.131], ["Ti", 4.412, 1.06, 23.144], ["Ti", -2.89, 5.286, 23.157], ["Ti", -0.407, 1.032, 23.139], ["Si", 4.38, 3.83, 23.152], ["Si", 1.98, 8.064, 23.135], ["Si", -0.456, 3.819, 23.148], ["Si", -2.923, 8.05, 23.214], ["Si", 4.442, 6.679, 23.135], ["Si", 6.902, 2.502, 23.139], ["Si", -0.385, 6.696, 23.211], ["Si", 2.02, 2.504, 23.092]]}, "run_times": ["r²SCAN relaxation of a bulk crystal, in our DFT code, 2 runs (3 to 6 atoms): 5 to 27 s each on 8 vCPUs (AMD EPYC).", "r²SCAN relaxation of the bulk crystals on their common plane lattice, in our DFT code (3 atoms): 38 s on 16 vCPUs (AMD EPYC 9R45).", "search for the stack's forms with the learned potentials PET-MAD-XS and PET-MAD, 2 runs (141 atoms): 1,348 to 1,476 s each on 16 vCPUs (AMD EPYC).", "r²SCAN relaxation of the stack, in our DFT code, 7 runs (141 to 144 atoms): 18 to 32 s each on one H100.", "r²SCAN single point of a strained bulk crystal, in our DFT code, 2 runs (3 to 6 atoms): 61 to 145 s each on 16 vCPUs (Intel Xeon, Intel Xeon 6975P-C).", "r²SCAN relaxation of the stack, in our DFT code (138 atoms): 404 s on 16 vCPUs (Intel Xeon).", "r²SCAN single point, in our DFT code (141 atoms): 65 s on one H100.", "r²SCAN relaxation of one of the parted halves, in our DFT code, 2 runs (60 to 84 atoms): 148 to 234 s each on 16 vCPUs (Intel Xeon, Intel Xeon 6975P-C).", "r²SCAN single point, in our DFT code, 2 runs (60 to 84 atoms): 701 to 1,022 s each on 16 vCPUs (Intel Xeon).", "PBEsol relaxation of a bulk crystal, in our DFT code (3 atoms): 8 s on 8 vCPUs (AMD EPYC).", "PBEsol relaxation of a bulk crystal, in our DFT code (6 atoms): 28 s on 16 vCPUs (AMD EPYC).", "PBEsol single point, in our DFT code, 2 runs (60 to 84 atoms): 446 to 576 s each on 16 vCPUs (Intel Xeon Platinum 8488C).", "RPBE relaxation of a bulk crystal, in our DFT code (3 atoms): 11 s on 8 vCPUs (AMD EPYC).", "RPBE relaxation of a bulk crystal, in our DFT code (6 atoms): 38 s on 16 vCPUs (AMD EPYC).", "RPBE single point, in our DFT code, 2 runs (60 to 84 atoms): 466 to 529 s each on 16 vCPUs (AMD EPYC 9755, Intel Xeon).", "PBEsol single point, in our DFT code (141 atoms): 33 s on one H100.", "RPBE single point, in our DFT code (141 atoms): 33 s on one H100.", "PBEsol single point of a strained bulk crystal, in our DFT code (6 atoms): 40 s on 16 vCPUs (AMD EPYC).", "RPBE single point of a strained bulk crystal, in our DFT code (6 atoms): 29 s on 16 vCPUs (AMD EPYC).", "r²SCAN transmission in our DFT code (269 atoms): 127 s on one H100.", "PBEsol transmission in our DFT code (269 atoms): 94 s on one H100.", "LAK transmission in our DFT code (269 atoms): 149 s on one H100."]}